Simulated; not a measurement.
{"subject": "Diffusion of one Zr adatom on W(100)", "series": ["Adatoms on W(100), in which the adatom changes", "Zr adatoms on metals' bcc (100) faces, in which the substrate's metal changes"], "substrate": "The cell has W₉₆ and one adatom, in 12.65 × 12.65 Å at 90°, and is 23.4 Å high. It was cut from the bcc crystal (a = 3.162 Å in r²SCAN+rVV10), and its lowest 32 atoms are held. The clean slab was relaxed in each semilocal method, also from one random shake, after which it distorted by up to 0.27 Å in r²SCAN+rVV10 (which lowers the cell by 1.60 eV). Each method keeps its own lowest structure, and the others' began from r²SCAN+rVV10's. No other reconstruction was tried, whatever the real face does.", "method": {"r²SCAN+rVV10": "Plane-wave PAW in the DFT code, with a cutoff of 450 eV (the middle of a smooth one), 3 × 3 k-points centred on Γ, Gaussian smearing of 0.15 eV extrapolated to zero, and a dipole correction. Spin is collinear, with a free moment. Each site and saddle is converged to 0.03 eV/Å on DFT's own forces, and each saddle's DFT curvature along its path is negative or nearly zero, unless a doubt says otherwise. Forces had an SCF tolerance of 1e-6 eV an atom, which is looser than the default. Each energy had the default, and the program's search for lower electronic states. In a magnetic slab that search keeps the order of the slab's moments.", "PBEsol": "Converged in the same way at its own lattice constant (-0.2%), with a cutoff of 420 eV. Its points began at r²SCAN+rVV10's, and it had no search of its own for other sites or paths.", "RPBE": "Converged in the same way at its own lattice constant (+1.1%), with a cutoff of 420 eV. Its points began at r²SCAN+rVV10's, and it had no search of its own for other sites or paths.", "search": "The learned potential PET-MAD-S v1.6.0 and then PET-OMat-S v1.0.0, corrected to this case's 29 r²SCAN+rVV10 points, proposed the structures. From 9 unlike places it found 2 sites and traced 3 paths between sites, and 3 exchanges with one surface atom, of which DFT followed the lowest if it came within about 0.6 eV of the hops. Every energy here is DFT's, but which sites a saddle joins, and the stability of each point in other directions, rest on that corrected potential. An exchange that DFT didn't follow can still end far below the adatom's lowest site.", "left_out": "The energies have no zero-point or thermal part, and no spin–orbit coupling. The cell is neutral, and the surface has no defects but those named."}, "known_errors": ["Against 87 measured barriers on flat faces, mostly of metals, r²SCAN+rVV10's median error is 26% (0.08 eV), more often too high than too low, which misses our mark of 20%. Between cases that share an adatom or a substrate and differ by over 0.1 eV, it has the right order in 169 of 186 pairs, with a mean error of 47% of the mean difference. The measurements have errors too, and those of different laboratories sometimes differ severalfold. On the 67 that all three have, the median errors are 25% in r²SCAN+rVV10, 26% in PBEsol and 19% in RPBE.", "Against 26 measured adsorption energies of metal atoms, nearly all on metals, r²SCAN+rVV10's median error is 26% (0.53 eV; always guessing the measured median gives 15%), and it binds too strongly in 21. That misses our mark of 10%.", "A harder search from other starts, begun on another potential, was made for 24 random cases of this sort. It changed none of 31 barriers by over 0.03 eV, and 2 more had a value in only one of the searches. Rearranged structures are only met by chance, and it met one over 0.1 eV below the usual search's lowest in 1 of those cases. In one its lowest site was 1.6 eV (20%) higher.", "In 15 random cases on flat metals, two more layers with a finer k-mesh and more vacuum changed barriers by a mean of 0.01 eV (2% of their mean size) and at most 0.03 eV, and adsorption energies by a mean of 0.04 eV (1% or less of their mean size) and at most 0.14 eV. In 1 case the larger cell gave no barrier. In one more the two cells' lowest sites were unlike structures, 2.8 eV apart.", "In 11 random cases on flat metals, a wider cell changed barriers by a mean of 0.01 eV (3% of their mean size) and at most 0.07 eV, and adsorption energies by a mean of 0.04 eV (1% of their mean size) and at most 0.11 eV. In one more the two cells' lowest sites were unlike structures, 1.1 eV apart."], "meanings": "An adsorption energy is from the clean slab and the free atom, and is negative where the atom binds. A barrier for hopping is the highest saddle on the lowest route that was found from the adatom's lowest site to a copy of it, less that site's energy. A structure counts as rearranged, and not as a site, if an atom of the slab has left its place, or if the adatom lies over 2 Å below where it would touch the slab from above (by covalent radii).", "doubts": ["Some of these results are doubtful; see the notes after them."], "energies_eV": {"barrier for hopping, in the easiest direction": {"r²SCAN+rVV10": 1.173, "PBEsol": 1.206, "RPBE": 1.184}, "barrier for hopping, in any other direction": {"r²SCAN+rVV10": 1.329, "PBEsol": 1.242, "RPBE": 1.291}, "adsorption energy": {"r²SCAN+rVV10": -6.783, "PBEsol": -7.672, "RPBE": -6.387}}, "agreement_between_methods": ["The barrier for hopping spans 0.033 eV among these 3 methods, or 3% of their mean size.", "The adsorption energy spans 1.285 eV among these 3 methods, or 18% of their mean size.", "They agree on the sign of each energy that more than one of them gives."], "rates_per_second": {"about": "At 25, 100, 250 and 400 °C, for crossing one copy of that saddle from the site that its barrier counts from, by transition-state theory with no tunnelling or recrossing. Every method takes r²SCAN+rVV10's prefactors, which treat the adatom alone, on a held slab, as a quantum harmonic oscillator. The prefactors haven't been checked against measurements, and an error of 0.1 eV in a barrier changes a rate 49-fold at 25 °C and 5.6-fold at 400 °C.", "hopping, in the easiest direction": {"prefactor": "3.4e12, 3.4e12, 3.4e12, 3.4e12 (from vibrations of 3.7, 3.8 and 5.7 THz at the site, and 4.7 and 5.0 THz across the saddle)", "r²SCAN+rVV10": "5.1e-8, 4.9e-4, 1.7e1, 5.6e3", "PBEsol": "1.4e-8, 1.7e-4, 8.1e0, 3.1e3", "RPBE": "3.3e-8, 3.5e-4, 1.3e1, 4.6e3", "fastest_over_slowest": "3.6, 2.8, 2.1, 1.8"}, "hopping, in any other direction": {"prefactor": "3.1e12, 3.1e12, 3.1e12, 3.1e12 (from vibrations of 3.7, 3.8 and 5.7 THz at the site, and 4.9 and 5.2 THz across the saddle)", "r²SCAN+rVV10": "1.1e-10, 3.5e-6, 4.9e-1, 3.5e2", "PBEsol": "3.1e-9, 5.2e-5, 3.3e0, 1.6e3", "RPBE": "4.7e-10, 1.1e-5, 1.1e0, 6.7e2", "fastest_over_slowest": "30, 15, 6.9, 4.5"}}, "routes_in_r²SCAN+rVV10": {"barrier for hopping, in the easiest direction": "On the corrected potential the route has 4 moves, of 1.6, 1.6, 1.6 and 1.6 Å, and advances by (-3.2, -3.2) Å.", "barrier for hopping, in any other direction": "On the corrected potential the route has 3 moves, of 3.2, 1.6 and 1.6 Å, and advances by (3.2, -3.2) Å."}, "sites_and_saddles_in_r²SCAN+rVV10": {"lowest site": {"place": "0.2 Å from a fourfold hollow", "nearest_neighbours_A": "1 W at 2.74, 2 W at 2.78, 1 W at 2.82, 1 W at 3.10", "height_over_the_clean_slab's_outermost_atom_A": 1.62, "most_displaced_atom_of_the_slab": "W, by 0.18 Å", "adatom's_Bader_charge_e": 0.74, "adatom's_Hirshfeld_moment_muB": 0.0, "cell's_moment_muB": 0.75, "change_in_the_work_function_eV": -0.43, "atoms_around_the_adatom_A": "Zr 0.00 0.00 0.00; W 1.56 -1.56 -1.63; W 1.70 1.48 -1.62; W -1.49 -1.70 -1.62; W -1.64 1.64 -1.61; W 0.03 -0.03 -3.10"}, "saddle of the hop in the easiest direction": {"energy_over_the_lowest_site_eV": 1.173, "place": "0.4 Å from a bridge", "nearest_neighbours_A": "1 W at 2.45, 1 W at 2.49", "height_over_the_clean_slab's_outermost_atom_A": 1.36, "most_displaced_atom_of_the_slab": "W, by 0.41 Å", "adatom's_Bader_charge_e": 0.86, "adatom's_Hirshfeld_moment_muB": 0.03, "cell's_moment_muB": 13.46, "change_in_the_work_function_eV": -0.23, "adatom's_rough_share_of_the_motion_along_the_path": 0.85, "atoms_around_the_adatom_A": "Zr 0.00 0.00 0.00; W -0.33 -2.11 -1.20; W -0.49 2.09 -1.27; W 1.15 0.02 -2.83; W 2.50 -1.45 -1.31; W -1.90 -0.01 -2.76; W 2.79 1.34 -1.33; W -3.29 1.47 -1.34; W -3.63 -1.39 -1.36"}, "saddle of the hop in another direction": {"energy_over_the_lowest_site_eV": 1.329, "nearest_neighbours_A": "1 W at 2.45, 1 W at 2.48", "height_over_the_clean_slab's_outermost_atom_A": 1.32, "most_displaced_atom_of_the_slab": "W, by 0.81 Å", "adatom's_Bader_charge_e": 0.85, "adatom's_Hirshfeld_moment_muB": -0.02, "cell's_moment_muB": 12.64, "change_in_the_work_function_eV": -0.24, "adatom's_rough_share_of_the_motion_along_the_path": 0.84, "atoms_around_the_adatom_A": "Zr 0.00 0.00 0.00; W -2.15 0.20 -1.15; W 2.16 0.33 -1.19; W 0.02 -1.31 -2.73; W 0.02 1.78 -2.69; W -1.61 -2.66 -1.30; W 1.69 -2.96 -1.33; W 1.70 3.11 -1.28; W -1.65 3.48 -1.34"}, "other site 1": {"energy_over_the_lowest_site_eV": 1.114, "place": "a bridge", "nearest_neighbours_A": "2 W at 2.44", "height_over_the_clean_slab's_outermost_atom_A": 1.32, "most_displaced_atom_of_the_slab": "W, by 0.42 Å", "adatom's_Bader_charge_e": 0.85, "adatom's_Hirshfeld_moment_muB": -0.01, "cell's_moment_muB": 0.1, "change_in_the_work_function_eV": -0.2, "atoms_around_the_adatom_A": "Zr 0.00 0.00 0.00; W -2.14 0.06 -1.17; W 2.14 -0.08 -1.17; W 0.02 1.51 -2.75; W -0.02 -1.53 -2.75; W -1.46 2.88 -1.28; W 1.46 -2.90 -1.28; W 1.36 3.19 -1.30; W -1.36 -3.22 -1.30"}}, "clean_surface": {"work_function_eV": {"r²SCAN+rVV10": 4.43, "PBEsol": 4.42, "RPBE": 4.17}, "top_layer's_d_band_centre_from_the_Fermi_level_eV": {"r²SCAN+rVV10": {"W": 0.11}}, "largest_Hirshfeld_moment_of_an_atom_muB": {"r²SCAN+rVV10": 0.47, "PBEsol": 0.0, "RPBE": 0.0}}, "free_atom": {"moment_muB": {"r²SCAN+rVV10": 4.0, "PBEsol": 4.0, "RPBE": 2.0}, "note": "Each is that method's lowest state, while the real atom has 2 unpaired electrons (by ASE's table)."}, "notes_on_the_results": {"doubts": ["For the clean slab, the program warned in r²SCAN+rVV10 that a lower electronic state was seen but not reached.", "The clean slab is magnetic in r²SCAN+rVV10 (up to 0.47 μB on an atom), but not in PBEsol and RPBE. That magnetism may be an error of the functional, which its values then carry."]}, "run_times": ["r²SCAN+rVV10 relaxation of a bulk metal in the DFT code (1 atoms): 9 s on 8 vCPUs (AMD EPYC).", "r²SCAN+rVV10 relaxation of a clean slab (96 atoms): 1,709 s on 16 vCPUs (AMD EPYC).", "search for sites and paths on the learned potential PET-MAD-S v1.6.0 (97 atoms): 369 s on 8 vCPUs (Intel Xeon).", "r²SCAN+rVV10 single points that steer the search in the DFT code, 7 runs (97 atoms): 2,354 to 8,819 s each on 16 vCPUs (AMD EPYC, AMD EPYC 9755, Intel Xeon 6975P-C).", "search for sites and paths on the learned potential PET-OMat-S v1.0.0, corrected to the DFT points so far, 3 runs (97 atoms): 134 to 401 s each on 8 vCPUs (AMD EPYC).", "r²SCAN+rVV10 points that settle a minimum, and its search for lower states, in the DFT code, 2 runs (97 atoms): 4,219 to 11,130 s each on 16 vCPUs (AMD EPYC, Intel Xeon).", "convergence of a site or saddle in the DFT code, with no result as it ran out of memory: 1,897 s on 16 vCPUs (AMD EPYC).", "r²SCAN+rVV10 points that settle a saddle, and its search for lower states, in the DFT code (97 atoms): 1,508 s on 32 vCPUs (Intel Xeon).", "r²SCAN+rVV10 points that settle a saddle, and its search for lower states, in the DFT code (97 atoms): 3,946 s on 16 vCPUs (Intel Xeon).", "r²SCAN+rVV10 single point of a clean slab, with the search for lower states, in the DFT code (96 atoms): 4,902 s on 16 vCPUs (AMD EPYC).", "r²SCAN+rVV10 states of a free atom in the DFT code (1 atoms): 291 s on 8 vCPUs (AMD EPYC).", "r²SCAN+rVV10 single points for the adatom's vibrations in the DFT code, 3 runs (97 atoms): 1,698 to 3,839 s each on 16 vCPUs (AMD EPYC 9755, Intel Xeon 6975P-C).", "PBEsol relaxation of a bulk metal in the DFT code (1 atoms): 8 s on 8 vCPUs (AMD EPYC).", "PBEsol relaxation of a clean slab, 2 runs (96 atoms): 51 to 537 s each on 16 vCPUs (AMD EPYC).", "PBEsol single point of a clean slab, with the search for lower states, in the DFT code (96 atoms): 509 s on 16 vCPUs (AMD EPYC).", "PBEsol states of a free atom in the DFT code (1 atoms): 100 s on 8 vCPUs (AMD EPYC).", "PBEsol points that settle a minimum, and its search for lower states, in the DFT code (97 atoms): 1,440 s on 16 vCPUs (Intel Xeon 6975P-C).", "PBEsol points that settle a saddle, and its search for lower states, in the DFT code, 2 runs (97 atoms): 1,756 to 2,681 s each on 16 vCPUs (AMD EPYC 9755, Intel Xeon 6975P-C).", "RPBE relaxation of a bulk metal in the DFT code (1 atoms): 7 s on 8 vCPUs (AMD EPYC).", "RPBE relaxation of a clean slab, 2 runs (96 atoms): 40 to 506 s each on 16 vCPUs (AMD EPYC).", "RPBE single point of a clean slab, with the search for lower states, in the DFT code (96 atoms): 444 s on 16 vCPUs (AMD EPYC).", "RPBE states of a free atom in the DFT code (1 atoms): 22 s on 8 vCPUs (AMD EPYC).", "RPBE points that settle a minimum, and its search for lower states, in the DFT code (97 atoms): 2,834 s on 16 vCPUs (Intel Xeon Platinum 8375C).", "RPBE points that settle a saddle, and its search for lower states, in the DFT code, 2 runs (97 atoms): 2,343 to 2,710 s each on 16 vCPUs (AMD EPYC 9755)."]}